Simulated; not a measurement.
{"formula": "KFeUS3", "space_group": "Cmcm", "property": "electric field gradients and quadrupole couplings", "method": {"name": "r²SCAN", "program": "dft", "known_error": "In our tests on 74 crystals, none a known magnet or with a U, 83 quadrupole couplings lay typically 10% from the measured ones, but small ones can be far off, and in four salts with nearly degenerate d orbitals Fe's Mössbauer splittings were mostly 1.6 to 3 times too large."}, "notes": ["The gradients are for atoms at rest. Vzz is the tensor's principal value of largest size. A coupling is the size of eQVzz/h, for the isotope's tabulated quadrupole moment Q (Stone, IAEA, INDC(NDS)-0833, 2021). A site's number counts its element's sites in the structure's order.", "Spin–orbit coupling is left out, which can move the gradients at and beside U. In our tests it moved some heavy elements' by next to nothing, and Bi's in Bi₂Se₃ by over half.", "The gradients are those of the magnetic state, whose order, uneven filling of the orbitals or slight distortion can give a site a gradient or an asymmetry that the structure's symmetry forbids. Where it makes a site's atoms differ, the largest is given. An NQR line leaves out the hyperfine field of that order, which would split it.", "The remaining notes are on the crystal's structure and ground state.", "A partly filled 5f shell has several states in r²SCAN, and a calculation can end in one that is up to 0.1 eV per atom above the lowest, with another gap and another ranking of the magnetic orders.", "The ground state's moments on uranium are the spins alone, without the orbital moments that spin–orbit coupling brings. The real moments on uranium, and their order, may be quite different, or they may vanish.", "r²SCAN puts the filled 5f levels of uranium too high and the empty ones too low, which can close a gap, and then makes its magnetic order unreliable.", "Without a U, r²SCAN can turn an insulating sulfide or selenide with moments into a metal, as r²SCAN did GaV₄S₈ in our tests, though most such metals had no gap in HSE06 either.", "r²SCAN can give a metal moments that are too large, or that the real one lacks, and can choose the wrong order."], "caution": "Some of these results are doubtful; see the notes after them.", "structure": {"cell": {"a": 3.982, "b": 14.191, "c": 10.242}, "sites": [["K", "4c", 0, 0.2558, 0.25], ["Fe", "4c", 0, 0.5262, 0.25], ["U", "4a", 0, 0, 0], ["S", "4c", 0, 0.9322, 0.25], ["S", "8f", 0, 0.3776, 0.5687]], "relaxed_in": "r²SCAN", "starting_structure": "a calculated one from the Alexandria database"}, "values": {"sites": {"K": {"Vzz_1e21_V_per_m2": -0.66, "asymmetry": 0.28, "Vzz_axis": "along b", "isotope": "39K", "quadrupole_coupling_size_MHz": 0.96, "highest_NQR_line_MHz": 0.486}, "Fe": {"Vzz_1e21_V_per_m2": -1.82, "asymmetry": 0.96}, "U": {"Vzz_1e21_V_per_m2": null}, "S1": {"Vzz_1e21_V_per_m2": 3.68, "asymmetry": 0.59, "isotope": "33S", "quadrupole_coupling_size_MHz": 6.18, "highest_NQR_line_MHz": 3.26}, "S2": {"Vzz_1e21_V_per_m2": 3.04, "asymmetry": 0.12, "isotope": "33S", "quadrupole_coupling_size_MHz": 5.11, "highest_NQR_line_MHz": 2.56}}}, "ground_state": {"method": "r²SCAN", "program": "dft", "energy_above_hull_meV_per_atom": 0, "magnetic_order": "ferrimagnetic"}, "notes_on_the_results": {"notes": ["In 10²¹ V/m², Vzz comes out as −14.3 (asymmetry 0.74) at U. That isn't given as a value, since the f shell may be partly filled, and this calculation can't be relied on for which of its orbitals are filled.", "At Fe, S1 and S2, a coarser mesh of k-points may change the gradient by up to a quarter, or by 0.04 × 10²¹ V/m² where it is small.", "Where the asymmetry is near 1, Vzz's sign and axis say little."]}, "run_times": {"this_property": ["r²SCAN single point with electric field gradients, 2 runs (12 atoms, spin-polarised): 69 s (320 k-points) and 82 s (800 k-points) on 16 vCPUs."]}}